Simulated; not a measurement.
{"formula": "Er2Pd2In", "space_group": "P4/mbm", "property": "optical response and colour of a metal", "method": {"name": "r²SCAN", "program": "our DFT code", "known_error": "In our tests on 21 metals, its reflectance near 633 nm missed the measured one by 4 percentage points in the median, but by 19 to 28 in copper, TiN and AuAl₂, and in an earlier test by 38 in VN."}, "notes": ["The spectrum is that of independent particles, without local fields or spin–orbit coupling. The free electrons' damping isn't calculated, but taken as 0.1 eV. The transitions between bands are smeared by 0.1 eV, and their lifetimes, which would smooth peaks and dips, are left out.", "A reflectance is a flat surface's at normal incidence, and the colour is that of its mirror reflection in daylight. They and ε are means over polarisations. The film is free-standing and has that mean ε, and the sunlight is AM1.5G. The sphere is far smaller than the wavelength, and a value for a range is a mean over photon energy.", "The 4f electrons of Er are held in the core, so every transition from or to them is missing.", "The lowest plasmon is taken as the first energy at which ε₁ rises through zero with an ε₂ under 2, or under 5 if that zero is sharp. The strongest peak of energy loss can lie far higher. Over 8 eV ε₁ often grazes zero, so the plasmon can be many eV wide, and another zero could have counted. Its energy hasn't been tested against measurement.", "The remaining notes are on the crystal's structure and ground state.", "Er is calculated as trivalent, with its 4f electrons held in the core, so their moment and levels are left out. Its PAW file is pslibrary's, regenerated with an added f projector that was set by agreement with VASP."], "caution": "The crystal's structure or ground state is in some doubt; see the notes after the results.", "structure": {"cell": {"a": 7.67, "c": 3.606}, "sites": [["Er", "4g", 0.1731, 0.6731, 0], ["Pd", "4h", 0.372, 0.872, 0.5], ["In", "2b", 0, 0, 0.5]], "relaxed_in": "r²SCAN", "starting_structure": "a calculated one from the Materials Project"}, "values": {"unscreened_plasma_energy_of_free_electrons_eV": 3.79, "least_unscreened_plasma_energy_over_polarisations_eV": 3.36, "polarisation_of_plasmon_and_onset": "along c", "lowest_plasmon_eV": 13.33, "interband_onset_eV": null, "reflectance_percent": {"450 nm": 49, "550 nm": 49, "633 nm": 53, "650 nm": 54}, "permittivity_at_633_nm": {"ε1": -3.0, "ε2": 13}, "interband_ε2": {"0.5 eV": 81, "0.75 eV": 64, "1 eV": 39, "1.25 eV": 24, "1.5 eV": 19, "2 eV": 13, "3 eV": 10, "5 eV": 6.2}, "plasmonic_quality_−ε1/ε2_at_633_nm": 0.23, "colour_CIELAB": {"L*": 76, "a*": 3, "b*": 1, "C*": 3}, "sunlight_absorbed_by_an_opaque_piece_percent": 39, "daylight_through_a_10_nm_film_percent": 32, "width_of_hyperbolic_range_eV": 0.0, "absorption_of_a_small_sphere_in_water_um2_per_um3": {"400 to 700 nm": 20, "700 to 1350 nm": 5.9}, "mean_interband_ε2_from_800_to_2500_nm": 43}, "ground_state": {"method": "r²SCAN", "program": "our DFT code", "energy_above_hull_meV_per_atom": 0, "magnetic_order_without_4f_moments": "none"}, "notes_on_the_results": {"notes": ["The free electrons' plasma energy is 3.79 eV (3.4 across c and 4.5 along c). The plasmon is given for light polarised along c, where the crystal conducts best. That polarisation's ε₁ first rises through zero at 2.35 eV, but with an ε₂ of 11 that is too damped to count as a plasmon. The lowest zero that is sharp, or has little loss, is the plasmon at 13.33 eV.", "For light polarised along c, the ε₂ of the transitions between bands is already over 1 at 0.3 eV, the lowest energy that is looked at, so no onset is given. A clear window, in which it stays under 1 just above the plasmon, is looked for only where the plasmon lies under 5 eV.", "At 633 nm, depending on the polarisation, it reflects 51% across c and 56% along c, a contrast of 6 points by the unrounded values.", "The absorption of a small sphere of it in water has no strong, clear peak between 0.5 and 5 eV, but rises to 85 μm² per μm³ by 5 eV. The sphere's plasmon needs ε₁ near −3.5 and a small ε₂.", "From 3.16 eV to 3.52 eV, ε₁ is negative for one polarisation and positive for another, and that is the widest of several such stretches. But to count as hyperbolic it has to be larger in size than ε₂ in both, and no such range is 0.05 eV wide. Within that stretch it comes nearest at 3.32 eV, where ε is −1.3 + 9.8i across c and 0.96 + 11i along c.", "The remaining notes are on the crystal's structure and ground state.", "Learned potentials relaxed some other structures of this formula and put them higher, and DFT didn't calculate them, so one may still be lower."]}, "run_times": {"this_property": ["Our DFT code, r²SCAN single point with independent-particle optics (10 atoms, 256 k-points, 101 empty bands): 26 min on 4 vCPUs (AMD EPYC)."]}}